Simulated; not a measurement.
{"formula": "Ti4TaC5", "space_group": "I4/m", "property": "relaxed structure and formation energy", "method": {"name": "r²SCAN", "program": "dft", "known_error": "On alloys and other crystals with few anions or none in our tests, it missed measured formation enthalpies by 0.05 eV per atom and volumes by 1.5% on average. Its competing phases and elements may have used any of our builds. Put on one zero, their energies agreed within 0.13 meV per atom in nine of ten, but about one magnetic run in fifty ended in another state."}, "notes": ["A learned potential took the relaxation's first steps, and DFT finished it. No distortion of lower symmetry was looked for, except any that an order of spins or orbitals brings, so the crystal may be unstable against one.", "The values with spin–orbit coupling rest on a further run, with no atom moved. All the others leave it out.", "The hull is built from a list of measured and predicted phases of these elements, in the same method. Most of those were relaxed by a learned potential and then loosely by DFT, which in a few left the potential's cell as it was.", "In our tests the cohesive energies of 22 transition metals missed by 0.4 eV per atom on average, and a compound carries its elements' errors in proportion.", "The states at the Fermi level are averaged over about 0.1 eV.", "A label such as C1 counts that element's sites, in the structure's order.", "The formation energy is relative to ω-Ti (lower in r²SCAN than its usual form), bcc Ta and graphite.", "Our list of phases has no other structure of this formula, so none was compared."], "structure": {"cell": {"a": 6.889, "c": 4.36}, "sites": [["Ti", "8h", 0.1986, 0.4009, 0], ["Ta", "2a", 0, 0, 0], ["C", "2b", 0, 0, 0.5], ["C", "8h", 0.1, 0.6985, 0]], "relaxed_in": "r²SCAN", "before_relaxation": {"source": "a guess, made by putting other elements into another crystal's structure, and relaxing or resizing it with learned potentials", "space_group": "I4/m", "cell": {"a": 6.906, "c": 4.374}, "sites": [["Ti", "8h", 0.1989, 0.4004, 0], ["Ta", "2a", 0, 0, 0], ["C", "2b", 0, 0, 0.5], ["C", "8h", 0.1, 0.6988, 0]]}}, "values": {"formation_energy_eV_per_atom": -0.974, "energy_above_hull_meV_per_atom": 0, "cohesive_energy_eV_per_atom": 7.45, "band_gap_eV": 0.0, "states_at_fermi_level_per_eV_per_atom": 0.2, "unenhanced_sommerfeld_coefficient_mJ_per_K2_per_mol_of_atoms": 0.47, "density_g_per_cm3": 6.94, "volume_Å3_per_atom": 10.35, "magnetic_order": "none", "formation_energy_with_spin_orbit_eV_per_atom": -0.973, "band_gap_with_spin_orbit_eV": 0.0, "states_at_fermi_level_with_spin_orbit_per_eV_per_atom": 0.2, "dimensions_of_bonding": 3, "is_polar": false, "nearest_neighbours_Å": {"Ti–C": 2.16, "Ta–C": 2.18}, "neighbours": {"Ti": "6 C at 2.16 to 2.19 Å, 9 Ti at 3.06 to 3.10 Å and 3 Ta (1 at 3.08 and 2 at 3.09 Å) [TiC₆ octahedron]", "Ta": "6 C (2 at 2.18 and 4 at 2.19 Å) and 12 Ti (4 at 3.08 and 8 at 3.09 Å) [TaC₆ octahedron]", "C1": "2 Ta at 2.18 Å and 4 Ti at 2.19 Å", "C2": "5 Ti at 2.16 to 2.19 Å and 1 Ta at 2.19 Å"}, "lowest_mixture_of_other_formulas": [{"formula": "Ti5TaC6", "space_group": "C2/m", "share_of_atoms": 0.6, "formation_energy_eV_per_atom": -0.977, "structure_is_from": "Alexandria"}, {"formula": "Ti3TaC4", "space_group": "Pm-3m", "share_of_atoms": 0.4, "formation_energy_eV_per_atom": -0.964, "structure_is_from": "our own calculations"}], "energy_above_that_mixture_meV_per_atom": -1}, "notes_on_the_results": {"notes": ["Through its 6 C, Ti shares edges with 9 Ti and 3 Ta, and corners with 5 Ti (Ti–C–Ti 180°) and 1 Ta. Through its 6 C, Ta shares edges with 12 Ti, and corners with 4 Ti and 2 Ta (Ta–C–Ta 180°).", "The relaxed crystal is itself among the listed phases, one built by analogy with a form of Ti₄NbC₅.", "No lower state came from starting with parallel spins."]}, "run_times": {"relaxation_and_ground_state": ["The learned potential PET-MAD, first guess at the structure, which DFT may not use (10 atoms): 11 s on 4 vCPUs (Intel Xeon).", "r²SCAN single point, 5 runs (10 atoms): from 5 s to 12 s (both of those: 320 k-points, spin-polarised, light settings) on 4 vCPUs (AMD EPYC), summing to 42 s.", "r²SCAN relaxation, 2 runs (10 atoms): 6 s (360 k-points, 6 steps) and 8 s (864 k-points, 4 steps) on 16 vCPUs (AMD EPYC).", "r²SCAN single point with band energies (10 atoms, 500 k-points, bands at 282 k-points): 6 s on 16 vCPUs (AMD EPYC).", "r²SCAN single point with density of states (10 atoms, 7×7×7 k-mesh, 14×14×14 k-mesh for the density of states): 5 s on 16 vCPUs (AMD EPYC).", "r²SCAN+SOC single point with density of states (10 atoms, 7×7×7 k-mesh, 14×14×14 k-mesh for the density of states): 18 s on 16 vCPUs (AMD EPYC).", "Together these used 15 vCPU-minutes."]}}